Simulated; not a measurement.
{"formula": "Lu5As2O10Cl", "space_group": "C2/m", "property": "spin–orbit splittings at the band edges", "method": {"name": "r²SCAN with spin–orbit coupling", "program": "dft", "known_error": "In our tests on 11 semiconductors with no atom heavier than tellurium, r²SCAN's split-off energies were typically 5% under the measured ones (in Carrier and Wei, arXiv:cond-mat/0403409), while its gaps are usually too narrow, and its spin splittings have had only one test against measurement (Sakano et al., arXiv:1205.3005)."}, "notes": ["The bands, and so the gap, were made self-consistent with spin–orbit coupling, with no atom moved.", "The crystal has an inversion, which with time reversal keeps every level twofold, so no band's spins are split.", "r²SCAN puts lutetium's filled 4f level too high, so it may form the valence top here or mix into it, where a real crystal's doesn't.", "Coordinates of k are in the reciprocal axes of the conventional cell.", "The remaining notes are on the crystal's structure and ground state.", "The gap in r²SCAN is typically 20 to 30% too narrow, by our tests."], "values": {"r²SCAN_gap_without_the_coupling_eV": 3.39, "r²SCAN_gap_with_the_coupling_eV": 3.38, "valence_top_at": "Γ", "conduction_bottom_at": "zone-boundary point k = (1, 0, −0.5)", "valence_spin_splitting_meV": 0, "valence_spin_splitting_coefficient_α_eV_Å": 0, "conduction_spin_splitting_meV": 0, "conduction_spin_splitting_coefficient_α_eV_Å": 0}, "structure": {"cell": {"a": 11.693, "b": 5.44, "c": 8.525, "beta": 114.33}, "sites": [["Lu", "2a", 0, 0, 0], ["Lu", "4i", 0.2605, 0, 0.8846], ["Lu", "4i", 0.4977, 0, 0.2898], ["As", "4i", 0.2139, 0, 0.3966], ["O", "4i", 0.3689, 0, 0.4147], ["O", "8j", 0.1199, 0.2519, 0.9092], ["O", "8j", 0.1408, 0.24, 0.2399], ["Cl", "2c", 0, 0, 0.5]], "relaxed_in": "r²SCAN", "starting_structure": "a guess, made by putting other elements into another crystal's structure, and relaxing or resizing it with learned potentials"}, "ground_state": {"method": "r²SCAN", "program": "dft", "energy_above_hull_meV_per_atom": 7, "magnetic_order": "none"}, "notes_on_the_results": {"notes": ["Without the coupling, neither edge is a threefold level that lies clear of the other bands, so no split-off energy is given."]}, "run_times": {"this_property": ["r²SCAN+SOC single point with band energies (18 atoms, 45 k-points, with a search for the band edges over many further k-points): 54 s on 16 vCPUs (Intel Xeon)."]}}